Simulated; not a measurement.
{"formula": "RuSe2", "space_group": "C2/m", "property": "orbital make-up of the electronic states", "method": {"name": "r²SCAN+rVV10, with Löwdin's projections of the states", "program": "our DFT code", "known_error": "In our tests on 61 crystals, our DFT code and VASP agreed within 0.05 eV on a centre and 1 point on a share nine times in ten, but another choice of orbitals often changes a share by 10 to 60% of itself, and typically moves a centre by 0.1 eV, or by 0.3 for an early metal's d and 0.7 for a metal's p."}, "notes": ["Our DFT code projects the states on free atoms' orbitals, made orthogonal by Löwdin's method, and our own script averages over energy, so counts and shares are approximate.", "A shell's centre is the mean energy of the middle 80% of its filled states, over all its element's atoms, and its marks are the means around their 10% and 90% points. Its count includes its share of the bonds, so a formally empty shell has one too.", "Energies are from the valence-band top, and states are counted down to −12 eV, or −17 for Se 4p. A shell may have gaps between its marks, so its centre is a mean and needn't be a level. Weight in a distant band can pull a mark far out, and the centre too.", "The shares of the highest filled and the lowest empty state are means over any states that are degenerate with them. Those within 0.3 eV can differ, since a flatter band nearby can outweigh that state.", "The rest of the states lies in shells that aren't named, such as most elements' outer s, or in no orbital, as between the atoms. Most metals' empty p shells aren't projected on, so their neighbours' counts and shares take in part of that weight.", "These states are calculated without spin–orbit coupling, which would split Se 4p."], "caution": "The crystal's structure or ground state is in some doubt; see the notes after the results.", "values": {"filled_shells": {"Ru 4d": {"electrons_per_atom": 6.9, "centre_eV": -3.06, "lower_mark_eV": -5.5, "upper_mark_eV": -0.9}, "Se 4p": {"electrons_per_atom": 4.2, "centre_eV": -3.77, "lower_mark_eV": -6.0, "upper_mark_eV": -1.2}}, "shares_within_0.3_eV_of_the_valence_band_top_percent": {"Se 4p": 86, "Ru 4d": 11, "the rest": 3}, "shares_within_0.3_eV_of_the_conduction_band_bottom_percent": {"Ru 4d": 54, "Se 4p": 42, "the rest": 4}, "shares_of_the_highest_filled_state_percent": {"Se 4p": 95, "Ru 4d": 4, "the rest": 1}, "shares_of_the_lowest_empty_state_percent": {"Ru 4d": 58, "Se 4p": 39, "the rest": 3}}, "structure": {"cell": {"a": 12.323, "b": 3.567, "c": 5.738, "beta": 101.46}, "sites": [["Ru", "4i", 0.2487, 0, 0.3018], ["Se", "4i", 0.147, 0, 0.8657], ["Se", "4i", 0.3864, 0, 0.6536]], "relaxed_in": "r²SCAN+rVV10", "starting_structure": "a calculated one from the Alexandria database"}, "ground_state": {"method": "r²SCAN+rVV10", "program": "our DFT code", "energy_above_hull_meV_per_atom": 139, "magnetic_order": "none"}, "notes_on_the_results": {"notes": ["The remaining notes are on the crystal's structure and ground state.", "The crystal lies 139 meV per atom above another structure of this formula, a measured one (COD 9014395) in space group Pa-3.", "In r²SCAN+rVV10, a gap as narrow as this crystal's is often half the real one, or less."]}, "run_times": {"this_property": ["Our DFT code, r²SCAN+rVV10 single point with density of states (6 atoms, 405 k-points, 2,560-point k-mesh for the density of states): 24 s on 16 vCPUs (AMD EPYC)."]}}